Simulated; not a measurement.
{"material": "Ir(111) on Ta₂C(0001) (anti-CdI₂ structure)", "family": "metal films on ceramics with which they would react", "design": {"metal": "Ir(111)", "substrate": "Ta2C(0001)"}, "interface": "Ir(111) on Ta₂C(0001) (anti-CdI₂ structure)", "metal_structure": "fcc", "model": "A clean film on a clean face, at 0 K. It is strained to a common cell with at least six of its atoms to a layer, and never to a smaller one or a multiple of that, even where the two lattices match, so it usually meets the face at many different sites. The work of adhesion is the work to part them, or twice the metal's surface energy if that is less. The contact angle follows from it by the Young–Dupré equation.", "method": "r²SCAN+rVV10 with PAW at 450 eV, in the DFT code. The learned potential PET-MAD searched for the face's reconstruction and the film's placing, and DFT relaxed the lowest that it found, with the ceramic's lower half held and the film's outer layers rigid. There is no dipole correction. Each material's crystal and surface energy, and an insulator's band edges, were calculated once beforehand, and aren't among this design's timed runs.", "check_against_measurements": {"summary": "This method failed its check. On 45 pairs that would react, changes in the work of adhesion were 1.3 J/m² from those of liquid drops, mostly read at second hand, where 0.45 was allowed and predicting none gives 0.94. Under half of the large changes had the right sign. The drops' works were divided by 0.78, for temperature. A real drop lies on the products of its reaction, while this film lies on the unreacted crystal. The angle was not scored, and the height and any barrier are unchecked.", "properties": {}}, "work_of_adhesion_J_per_m2": 5.81, "work_to_part_J_per_m2": 6.53, "work_to_part_before_sides_relax_J_per_m2": 6.89, "work_to_part_by_PET_MAD_J_per_m2": 5.74, "given_back_as_sides_relax_J_per_m2": {"film": 0.26, "ceramic": 0.1}, "contact_angle_degrees": 0, "metal_surface_energy_J_per_m2": 2.91, "ceramic_surface_energy_mean_of_both_faces_J_per_m2": 3.41, "first_layer_above_highest_ceramic_atom_angstrom": 2.25, "first_layer_to_nearest_ceramic_atom": {"Ir–Ta": {"least_angstrom": 2.48, "mean_angstrom": 2.59, "film_atoms": 9, "film_atoms_near_the_least": 9, "near_means_within_angstrom": 0.35}, "Ir–C": {"least_angstrom": 3.57, "mean_angstrom": 3.7, "film_atoms": 9, "film_atoms_near_the_least": 9, "near_means_within_angstrom": 0.35}}, "in_the_top_angstrom_of_a_cell_of_the_bare_face": "1 Ta", "area_angstrom2": 58.4, "film_principal_strains": [0.0093, 0.0093], "angle_as_laid_between_film_shortest_in_plane_bond_and_face_shortest_repeat_degrees": 19.1, "k_mesh": [4, 4, 1], "crystals": ["Ta₂C is indexed in P-3m1, with a = 3.103 Å, c = 4.933 Å, as DFT relaxed it. It started from the Crystallography Open Database's entry 8101059, which PET-MAD relaxed first."], "structure_relaxed_by_PET_MAD": {"cell_angstrom": [[1.551, -8.061, 0.0], [7.757, -2.687, 0.0], [0.0, 0.0, 27.357]], "elements": ["Ta", "Ta", "Ta", "Ta", "Ta", "Ta", "Ta", "C", "C", "C", "C", "C", "C", "C", "Ta", "Ta", "Ta", "Ta", "Ta", "Ta", "Ta", "Ta", "Ta", "Ta", "Ta", "Ta", "Ta", "Ta", "C", "C", "C", "C", "C", "C", "C", "Ta", "Ta", "Ta", "Ta", "Ta", "Ta", "Ta", "Ir", "Ir", "Ir", "Ir", "Ir", "Ir", "Ir", "Ir", "Ir", "Ir", "Ir", "Ir", "Ir", "Ir", "Ir", "Ir", "Ir", "Ir", "Ir", "Ir", "Ir", "Ir", "Ir", "Ir", "Ir", "Ir", "Ir", "Ir", "Ir", "Ir", "Ir", "Ir", "Ir", "Ir", "Ir", "Ir"], "positions_angstrom": [[6.207, -7.166, 5.5], [3.104, -7.166, 5.5], [4.656, -4.479, 5.5], [1.553, -4.479, 5.5], [3.104, -1.792, 5.5], [7.758, -4.479, 5.5], [7.758, -9.854, 5.5], [7.758, -8.062, 6.71], [4.655, -8.062, 6.71], [6.206, -5.375, 6.71], [3.104, -5.375, 6.71], [4.655, -2.688, 6.71], [1.552, -2.688, 6.71], [0.001, -0.0, 6.71], [4.654, -6.27, 7.956], [1.551, -6.27, 7.956], [3.103, -3.583, 7.956], [7.757, -6.27, 7.956], [1.551, -0.896, 7.956], [6.206, -3.583, 7.956], [6.206, -8.957, 7.956], [6.209, -7.153, 10.387], [3.107, -7.164, 10.383], [4.669, -4.474, 10.403], [1.544, -4.485, 10.386], [3.106, -1.801, 10.402], [7.77, -4.483, 10.389], [7.749, -9.844, 10.4], [7.741, -8.065, 11.665], [4.638, -8.063, 11.612], [6.222, -5.349, 11.667], [3.122, -5.394, 11.614], [4.655, -2.688, 11.681], [1.571, -2.703, 11.66], [9.322, -10.73, 11.608], [4.687, -6.307, 12.907], [1.584, -6.245, 12.908], [3.109, -3.658, 12.888], [7.766, -6.271, 12.9], [1.518, -0.89, 12.91], [6.261, -3.524, 12.892], [6.146, -8.934, 12.892], [12.476, -13.688, 15.301], [9.872, -12.901, 15.139], [14.992, -14.744, 15.3], [12.037, -11.046, 15.147], [9.371, -10.293, 15.144], [14.634, -12.028, 15.277], [12.902, -16.409, 15.164], [10.401, -15.527, 15.12], [15.597, -17.379, 15.121], [13.461, -14.974, 17.488], [10.911, -14.058, 17.456], [16.093, -15.898, 17.457], [13.022, -12.237, 17.485], [10.438, -11.385, 17.461], [15.606, -13.229, 17.484], [14.004, -17.636, 17.458], [11.424, -16.794, 17.459], [16.636, -18.554, 17.45], [14.546, -16.169, 19.643], [11.96, -15.273, 19.643], [9.374, -14.377, 19.643], [14.029, -13.481, 19.643], [11.443, -12.586, 19.643], [8.857, -11.69, 19.643], [13.512, -10.794, 19.643], [10.926, -9.899, 19.643], [8.34, -9.003, 19.643], [12.477, -13.78, 21.857], [9.892, -12.884, 21.857], [15.063, -14.676, 21.857], [11.96, -11.093, 21.857], [9.374, -10.197, 21.857], [14.546, -11.988, 21.857], [12.994, -16.467, 21.857], [10.409, -15.571, 21.857], [15.58, -17.363, 21.857]]}, "structure_relaxed_by_DFT": {"cell_angstrom": [[1.551, -8.061, 0.0], [7.757, -2.687, 0.0], [0.0, 0.0, 27.357]], "elements": ["Ta", "Ta", "Ta", "Ta", "Ta", "Ta", "Ta", "C", "C", "C", "C", "C", "C", "C", "Ta", "Ta", "Ta", "Ta", "Ta", "Ta", "Ta", "Ta", "Ta", "Ta", "Ta", "Ta", "Ta", "Ta", "C", "C", "C", "C", "C", "C", "C", "Ta", "Ta", "Ta", "Ta", "Ta", "Ta", "Ta", "Ir", "Ir", "Ir", "Ir", "Ir", "Ir", "Ir", "Ir", "Ir", "Ir", "Ir", "Ir", "Ir", "Ir", "Ir", "Ir", "Ir", "Ir", "Ir", "Ir", "Ir", "Ir", "Ir", "Ir", "Ir", "Ir", "Ir", "Ir", "Ir", "Ir", "Ir", "Ir", "Ir", "Ir", "Ir", "Ir"], "positions_angstrom": [[6.207, -7.166, 5.5], [3.104, -7.166, 5.5], [4.656, -4.479, 5.5], [1.553, -4.479, 5.5], [3.104, -1.792, 5.5], [7.758, -4.479, 5.5], [7.758, -9.854, 5.5], [7.758, -8.062, 6.71], [4.655, -8.062, 6.71], [6.206, -5.375, 6.71], [3.104, -5.375, 6.71], [4.655, -2.688, 6.71], [1.552, -2.688, 6.71], [0.001, -0.0, 6.71], [4.654, -6.27, 7.956], [1.551, -6.27, 7.956], [3.103, -3.583, 7.956], [7.757, -6.27, 7.956], [1.551, -0.896, 7.956], [6.206, -3.583, 7.956], [6.206, -8.957, 7.956], [6.212, -7.157, 10.413], [3.108, -7.169, 10.413], [4.67, -4.477, 10.429], [1.547, -4.49, 10.411], [3.11, -1.808, 10.428], [7.773, -4.489, 10.412], [7.748, -9.852, 10.427], [7.733, -8.083, 11.678], [4.637, -8.056, 11.614], [6.215, -5.342, 11.68], [3.112, -5.409, 11.616], [4.658, -2.695, 11.703], [1.587, -2.708, 11.674], [9.334, -10.738, 11.612], [4.69, -6.3, 12.926], [1.564, -6.252, 12.928], [3.122, -3.692, 12.915], [7.769, -6.276, 12.902], [1.527, -0.903, 12.922], [6.286, -3.512, 12.919], [6.117, -8.934, 12.921], [12.459, -13.657, 15.272], [9.834, -12.891, 15.118], [14.959, -14.749, 15.268], [12.025, -11.013, 15.152], [9.38, -10.3, 15.154], [14.659, -12.02, 15.242], [12.872, -16.409, 15.164], [10.407, -15.493, 15.108], [15.604, -17.394, 15.107], [13.442, -14.964, 17.452], [10.909, -14.047, 17.427], [16.078, -15.878, 17.428], [13.022, -12.225, 17.447], [10.434, -11.379, 17.438], [15.598, -13.228, 17.448], [13.998, -17.627, 17.434], [11.416, -16.786, 17.436], [16.624, -18.549, 17.423], [14.536, -16.159, 19.608], [11.95, -15.263, 19.608], [9.364, -14.367, 19.608], [14.019, -13.472, 19.608], [11.433, -12.576, 19.608], [8.847, -11.68, 19.608], [13.502, -10.784, 19.608], [10.916, -9.889, 19.608], [8.33, -8.993, 19.608], [12.467, -13.77, 21.821], [9.882, -12.874, 21.821], [15.053, -14.666, 21.821], [11.95, -11.083, 21.821], [9.364, -10.187, 21.821], [14.536, -11.979, 21.821], [12.984, -16.457, 21.821], [10.399, -15.562, 21.821], [15.57, -17.353, 21.821]]}, "work_of_adhesion_is_capped": "The calculated work to part is larger than the metal's own work of cohesion, so the work of adhesion is the latter. The work to part is the interface's, and a margin of under about 0.1 J/m² doesn't settle which would break first.", "notes_on_the_results": {"warnings": ["By PET-MAD's energies of known phases, these two would react, by 0.43 eV an atom. This is their contact before any new phase has grown."]}, "run_times": ["search of a film's placings with PET-MAD (78 atoms): 38 s on 16 vCPUs (AMD EPYC).", "r²SCAN+rVV10 relaxation of a slab, 5 runs (36 to 78 atoms): 31 to 205 s each on 16 vCPUs (AMD EPYC)."]}